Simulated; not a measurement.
{"formula": "BaRu2As2", "space_group": "I4/mmm", "property": "surface energy and work function", "of": {"face": "(1 0 3)", "termination": "Ru, with As at 0.60 Å beneath it as cut"}, "method": {"name": "r²SCAN on a slab", "program": "dft", "known_error": "In our r²SCAN tests, work functions were 0.2 eV too low on average and up to 0.7 (37 faces of 16 crystals), and five elements' mean surface energies within 21% of measurement; compounds' are untested."}, "notes": ["Those differ slightly, which adds to the error of any difference between the runs, and can by itself fail a check.", "The surface stress is rough: in our test on one face of a metal, it went from 0.8 to 1.9 N/m with the mesh and the thickness.", "The cut breaks 10.9 Ba–As (3.49 Å), 5.5 Ru–As (2.42 Å) and 5.5 Ru–Ru (2.94 Å) bonds per nm², for the two new faces together.", "The slab is bare and stoichiometric. A learned potential (PET-OMat) chose its cut and starting positions, from which r²SCAN relaxed it. A reconstruction may have been missed, and no other thickness was tried."], "values": {"surface_energy_J_per_m2": 1.15, "work_function_eV": 3.71, "tensile_surface_stress_averaged_over_directions_N_per_m": 0.7, "outer_atoms_move_out_from_slab_middle_A": {"Ru": -0.2}}, "structure": {"cell": {"a": 4.163, "c": 12.396}, "sites": [["Ba", "2a", 0, 0, 0], ["Ru", "4d", 0, 0.5, 0.25], ["As", "4e", 0, 0, 0.349]], "relaxed_in": "r²SCAN", "starting_structure": "a calculated one from the Materials Project", "slab": {"atoms": 25, "thickness_A": 14.7, "surface_cell": {"a": 4.16, "b": 9.04, "gamma": 103.3}}}, "ground_state": {"method": "r²SCAN", "program": "dft", "energy_above_hull_meV_per_atom": 0, "magnetic_order": "none"}, "run_times": {"this_property": ["The learned potential PET-OMat, first guess at the structure, which DFT may not use (5 atoms): 9 s on 4 vCPUs (AMD EPYC).", "The learned potential PET-OMat, screening and relaxations of candidate slabs, 3 runs (at most 112 atoms): from 26 s (1 face) to 70 s (12 faces) on 16 vCPUs, summing to 2.0 min.", "r²SCAN relaxation in a fixed cell, 4 runs (cell with vacuum): from 38 s (20 atoms, 81 k-points, 5 steps) to 77 s (40 atoms, 30 k-points, 5 steps) on 16 vCPUs (AMD EPYC), summing to 3.3 min.", "r²SCAN single point (30 atoms, 100 k-points, cell with vacuum): 87 s on 16 vCPUs (AMD EPYC).", "r²SCAN single point, 5 runs: from 32 s (10 atoms, 1,100 k-points) to 79 s (40 atoms, 56 k-points, cell with vacuum) on 16 vCPUs (AMD EPYC), summing to 4.2 min.", "r²SCAN single point, 2 runs (5 atoms): 76 s (1,768 k-points) and 86 s (1,794 k-points) on 4 vCPUs (AMD EPYC).", "Together these used 3.1 vCPU-hours.", "These runs were for 4 cuts of its faces together."]}}